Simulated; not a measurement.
{"what": "The least recoil energy that knocks HfF off a surface, as in sputtering and in the ion step of plasma atomic layer etching", "surface": "fluorinated monoclinic HfO₂(-111), with 18.3 F per nm²", "kick": "It's given to the group HfF, led by its Hf, 25° from the outward normal, towards one azimuth that was drawn at random from those with no atom straight ahead. All its atoms get the same velocity, whereas a real collision usually hits one. Of a recoil of the Hf alone, only 90% would be the motion of the group as a whole, so its threshold could be quite different.", "series": "Other records change the material, its ending, the modifier, its coverage, the kicked atoms or the angle.", "method": "Born–Oppenheimer molecular dynamics in plane-wave PAW DFT, with r²SCAN in VASP, a cutoff of 400 eV and no dipole correction. It has Γ alone, Gaussian smearing of 0.08 eV, whose free energy it follows, and the PAW files F, Hf_pv and O.", "search": "The kicked atoms are given one common velocity, and the rest start still, at 0 K. Velocity Verlet moves them on VASP's forces, with no thermostat and a time step that keeps each move under about 0.1 Å. As bonds stretch, the electrons are solved again from spin-polarised starts, and a lower state is taken. A trial near the threshold then goes back to about where that state became the lower. The energy that it still gains is added to the outward motion of the kicked atoms and their ligands. A trial ends once the leading atom has turned back, or has come clear, with whatever it carries, by 2.5 Å more than the covalent radii's sum and at least 4 Å, or by 0.8 Å less once it's over the whole slab and pulled by under 0.2 eV/Å. One that does neither in 1.6 ps or 700 steps, or that nears the slab's next image, counts as not leaving. One that is clear counts as leaving if it has energy to spare. That is its kinetic energy along the normal, less the binding that remains and the numerical drift of the total energy, of which a hot molecule, or one with atoms that weren't kicked, is charged only its rise's share. The binding comes from the slab and the fragment calculated apart, each neutral and as it stands. Kicks are tried until one that takes it off and one that doesn't lie within 6%. That assumes that a stronger kick never does less, which can fail where the atom runs into others or can take them with it. Where that seemed likely, a weaker kick was tried too.", "limits": "This is one site and one direction, and counts only the first flight. What leaves is taken to be neutral, and the electrons stay in their lowest state that was found. Their total spin is free to change, which a real flight may be too quick for, and would then cost more. There are no vibrations, which would spread the threshold, and no spin–orbit coupling, which would lower it for a heavy open-shell atom. It isn't the ion energy at which sputtering begins, since an ion passes on only part of its energy, and that has to be turned outwards.", "check_against_measurements": "Three thresholds in r²SCAN were checked against electron-beam damage. A threshold's largest part is the energy to free an atom, which was checked by 24 elements' cohesive energies, without zero-point or spin–orbit terms. In r²SCAN those are a mean of 0.36 eV (6%) off, and the differences between elements 0.51 eV (25%), of which 94% have the right sign. The three thresholds meet the marks that were set beforehand, and those differences miss theirs, of 20%. Neither check has a surface of this sort, so it's unchecked.", "slab": "Hf₃₆F₄₈O₄₈, over 131 Å². The slab was cut from the bulk crystal, with 3 trilayers, of which the lowest is held. Some of the top layer's O were each exchanged for two F, at places that were sought with the learned potential PET-MAD and ranked in r²SCAN+rVV10. That layer is an oxyfluoride, with about a quarter of the F below the surface. Its back has the same ending, which is held too. A search found a rearranged form of the unmodified surface that r²SCAN+rVV10 puts 1.99 eV a cell lower, which wasn't used. Its lattice is r²SCAN+rVV10's, from our DFT code. Its free atoms were relaxed in r²SCAN in VASP, to a largest force of 0.04 eV/Å.", "threshold_in_r²SCAN": {"eV": 12.8, "between_eV": [12.32, 13.0], "found": "where the spare energy vanishes, by interpolation", "the_Hf_leaves_just_above_it_as": "HfF₄", "note": "After a kick of 12.32 eV, HfF₄ comes clear, but too slowly along the normal to get away. It then still has 2.0 eV of sideways motion, and wasn't followed further, so it might bounce off, and a kick under this threshold remove it in the end."}, "the_kicked_atoms": {"about": "In r²SCAN, before the kick. Bonds are judged by distance, up to 1.25 times the covalent radii's sum, but none is counted between a compound's cations, and only one for an H on a non-metal. Bader's charges scatter by about 0.1 e between like atoms.", "kicked_mass_Da": 197.5, "depth_of_the_Hf_under_the_highest_atom_Å": 1.78, "bonds_to_the_rest_Å": {"Hf–O": [2.01, 2.14, 2.16], "Hf–F": [2.18, 2.2, 2.31, 2.43]}, "bonds_within_the_group_Å": {"Hf–F": [1.88]}, "in_the_way": "Going straight, a kicked Hf would pass 2.15 Å from F 115. They're 2.43 Å apart at rest, and their covalent radii sum to 2.32.", "Bader_charges_e": {"the_kicked_Hf": 2.73, "the_whole_group": 2.09, "mean_of_the_atoms_that_hold_it": {"F": -0.74, "O": -1.28}}, "the_slab's_gap_on_these_k_points_eV": 5.45}, "frozen_removal_energy": {"about": "The energy to take the kicked atoms far away with every atom frozen, theirs and the slab's, as single points on the r²SCAN structure. The slab and the free atoms are each neutral, and each the lowest that a few starting spins led to. The other methods start from r²SCAN's electronic states, and only rVV10 has long-range dispersion. Nothing relaxes, so it's more than a desorption energy.", "eV": {"r²SCAN": 20.27, "r²SCAN+rVV10": 20.67, "PBEsol": 19.78, "RPBE": 17.59, "HSE06": 20.13}, "the_methods": "agree that it costs energy", "spread_eV": 3.08, "spread_%_of_r²SCAN's": 15.2, "moments_in_r²SCAN_μB": {"free HfF": 1, "the slab that is left": 3.0}}, "trials_in_r²SCAN": [{"kick_eV": 10.47, "outcome": "HfF₄ comes clear, but would fall back", "after_fs": 495, "steps_calculated": 167, "highest_rise_of_the_group's_centre_Å": 4.79, "binding_that_remains_eV": 0.16, "spare_eV": -0.37, "drift_of_the_total_energy_%_of_the_kick": 12.5}, {"kick_eV": 12.32, "outcome": "HfF₄ comes clear, but would fall back", "after_fs": 394, "steps_calculated": 138, "highest_rise_of_the_group's_centre_Å": 4.91, "binding_that_remains_eV": 0.19, "spare_eV": -0.11, "drift_of_the_total_energy_%_of_the_kick": 8.8}, {"kick_eV": 13.0, "outcome": "HfF₄ leaves", "after_fs": 509, "steps_calculated": 184, "highest_rise_of_the_group's_centre_Å": 5.49, "binding_that_remains_eV": 0.0, "spare_eV": 0.04, "drift_of_the_total_energy_%_of_the_kick": 10.0}, {"kick_eV": 13.72, "outcome": "HfF₄ leaves", "after_fs": 362, "steps_calculated": 135, "highest_rise_of_the_group's_centre_Å": 4.92, "binding_that_remains_eV": 0.02, "spare_eV": 0.1, "drift_of_the_total_energy_%_of_the_kick": 6.2}, {"kick_eV": 18.42, "outcome": "HfF₄ leaves", "after_fs": 260, "steps_calculated": 110, "highest_rise_of_the_group's_centre_Å": 5.35, "binding_that_remains_eV": 0.08, "spare_eV": 1.8, "drift_of_the_total_energy_%_of_the_kick": 3.4}, {"kick_eV": 20.37, "outcome": "HfF₄ leaves", "after_fs": 238, "steps_calculated": 111, "highest_rise_of_the_group's_centre_Å": 5.41, "binding_that_remains_eV": -0.02, "spare_eV": 2.29, "drift_of_the_total_energy_%_of_the_kick": 3.4}, {"kick_eV": 25.85, "outcome": "HfF₃ leaves", "after_fs": 224, "steps_calculated": 118, "highest_rise_of_the_group's_centre_Å": 6.41, "kinetic_energy_along_the_normal_eV": 5.63, "binding_that_remains_eV": 1.68, "spare_eV": 3.58, "gained_by_changes_of_spin_state_eV": 0.02, "drift_of_the_total_energy_%_of_the_kick": 2.3}, {"kick_eV": 31.65, "outcome": "HfF₃ leaves", "after_fs": 203, "steps_calculated": 130, "highest_rise_of_the_group's_centre_Å": 6.75, "kinetic_energy_along_the_normal_eV": 8.8, "binding_that_remains_eV": 1.58, "spare_eV": 6.86, "gained_by_changes_of_spin_state_eV": 0.03, "drift_of_the_total_energy_%_of_the_kick": 2.0}], "the_slowest_flight_that_left": {"about": "In r²SCAN, after the kick of 13.0 eV. The rise, the kinetic energy and the pull are along the normal, for the centre of mass of the kicked atoms with any ligands that hung on them, less any that have broken away. Their moment is that within the PAW spheres, which hold only part of it.", "columns": ["fs", "rise_Å", "kinetic_energy_eV", "the_cell's_potential_energy_eV", "pull_back_eV_per_Å", "moment_μB"], "rows": [[18.22, 0.57, 9.28, 1.71, 3.82, 0.0], [35.48, 1.07, 7.49, 3.21, 3.28, 0.0], [53.48, 1.53, 6.08, 4.33, 2.95, 0.0], [74.48, 2.01, 4.59, 5.8, 3.65, 0.0], [101.36, 2.5, 2.48, 6.53, 3.8, 0.0], [140.9, 3.03, 1.55, 6.85, 0.22, 0.0], [183.6, 3.53, 1.15, 6.66, 0.61, 0.0], [226.28, 4.02, 1.29, 6.85, 2.24, 0.0], [308.32, 4.51, 0.32, 6.76, -0.03, 0.0], [386.67, 5.01, 7.57, 3.74, 0.0]], "hardest_pull_eV_per_Å": 4.6, "at_a_rise_of_Å": 2.3, "as_HfF₄_comes_clear": {"angle_from_the_normal_deg": 65, "kinetic_energy_of_its_sideways_motion_eV": 2.2, "kinetic_energy_of_its_rotation_and_vibration_eV": 1.17, "kinetic_energy_of_the_slab_eV": 2.47, "largest_move_of_an_atom_of_the_slab_Å": 1.71}}, "tests_of_the_method": {"The frozen removal energy in r²SCAN on a shifted 2×2 mesh": {"eV": 20.28, "difference_eV": 0.0, "difference_%": 0.0}}, "structure": {"about": "In Å, with atoms counted from 0.", "cell": [[11.87, 0.0, 0.0], [-4.945, 11.033, 0.0], [0.0, 0.0, 24.8]], "symbols": ["F", "F", "F", "F", "F", "F", "F", "F", "F", "F", "F", "F", "F", "F", "F", "F", "F", "F", "Hf", "Hf", "Hf", "O", "O", "O", "Hf", "Hf", "Hf", "Hf", "Hf", "Hf", "F", "F", "F", "Hf", "Hf", "Hf", "F", "F", "F", "O", "O", "O", "O", "O", "O", "O", "O", "O", "O", "O", "O", "O", "O", "O", "O", "O", "O", "Hf", "Hf", "Hf", "O", "O", "O", "Hf", "Hf", "Hf", "Hf", "Hf", "Hf", "O", "O", "O", "Hf", "Hf", "Hf", "O", "O", "O", "O", "O", "O", "O", "O", "O", "O", "O", "O", "O", "O", "O", "O", "O", "O", "F", "F", "F", "Hf", "Hf", "Hf", "F", "F", "F", "Hf", "Hf", "Hf", "Hf", "Hf", "Hf", "O", "O", "O", "Hf", "Hf", "Hf", "F", "F", "F", "F", "F", "F", "F", "F", "F", "F", "F", "F", "F", "F", "F", "F", "F", "F"], "positions": [[-1.868, 9.308, 2.0], [3.736, 5.632, 2.0], [9.338, 1.95, 2.002], [0.893, 5.012, 2.549], [6.496, 1.331, 2.55], [7.156, 8.689, 2.55], [2.478, 2.904, 2.79], [3.136, 10.257, 2.793], [8.741, 6.584, 2.793], [-0.059, 2.375, 2.91], [6.208, 6.051, 2.912], [0.603, 9.726, 2.913], [7.902, 3.656, 3.112], [2.297, 7.333, 3.113], [-3.308, 11.009, 3.113], [10.588, 0.273, 3.436], [4.982, 3.952, 3.436], [-0.624, 7.63, 3.437], [-1.566, 9.832, 3.786], [9.644, 2.478, 3.787], [4.039, 6.155, 3.787], [4.238, 0.622, 3.831], [-1.368, 4.301, 3.831], [4.898, 7.978, 3.832], [0.721, 3.875, 4.045], [6.986, 7.552, 4.046], [6.326, 0.195, 4.047], [3.796, 2.488, 4.232], [4.457, 9.844, 4.234], [-1.809, 6.166, 4.234], [2.743, 4.551, 4.499], [8.348, 0.873, 4.5], [-2.862, 8.229, 4.502], [1.144, 7.705, 4.713], [6.749, 4.027, 4.713], [0.484, 0.349, 4.714], [1.806, 2.053, 4.871], [8.072, 5.729, 4.874], [2.467, 9.407, 4.875], [5.873, 2.157, 4.941], [0.267, 5.835, 4.941], [6.533, 9.512, 4.942], [-0.677, 2.062, 5.205], [5.588, 5.74, 5.205], [-0.017, 9.419, 5.206], [8.494, 3.226, 5.455], [2.889, 6.904, 5.455], [-2.716, 10.583, 5.456], [4.469, 10.261, 6.17], [3.808, 2.905, 6.169], [-1.797, 6.584, 6.17], [6.596, 0.2, 6.484], [0.991, 3.877, 6.484], [7.257, 7.554, 6.485], [0.873, 7.608, 6.806], [0.213, 0.253, 6.807], [6.478, 3.93, 6.806], [5.502, 1.972, 7.085], [6.162, 9.327, 7.086], [-0.103, 5.65, 7.085], [4.214, 0.418, 7.277], [4.874, 7.773, 7.277], [-1.392, 4.096, 7.277], [0.363, 9.666, 7.291], [5.968, 5.988, 7.291], [-0.297, 2.311, 7.291], [-2.677, 10.824, 7.507], [2.928, 7.146, 7.507], [8.533, 3.468, 7.507], [-1.582, 9.04, 7.524], [9.629, 1.684, 7.524], [4.023, 5.362, 7.523], [8.345, 0.133, 7.71], [2.74, 3.81, 7.71], [-2.865, 7.488, 7.71], [2.419, 9.207, 7.982], [1.759, 1.852, 7.982], [8.024, 5.529, 7.982], [7.246, 1.907, 8.312], [-3.964, 9.262, 8.313], [1.641, 5.584, 8.313], [4.438, 2.87, 8.631], [5.097, 10.225, 8.632], [-1.168, 6.548, 8.632], [0.395, 9.901, 9.341], [-0.265, 2.545, 9.34], [6.0, 6.222, 9.34], [2.647, 0.048, 9.597], [8.912, 3.725, 9.597], [3.307, 7.403, 9.597], [3.025, 10.978, 9.847], [2.365, 3.623, 9.846], [-3.241, 7.301, 9.846], [0.177, 0.048, 9.953], [6.442, 3.725, 9.953], [0.837, 7.403, 9.952], [2.148, 9.115, 10.067], [7.753, 5.437, 10.066], [1.488, 1.76, 10.067], [5.505, 1.213, 10.33], [6.165, 8.568, 10.329], [-0.101, 4.891, 10.329], [4.446, 3.282, 10.566], [5.106, 10.638, 10.567], [-1.159, 6.96, 10.567], [-3.688, 9.247, 10.772], [7.522, 1.892, 10.773], [1.917, 5.57, 10.771], [9.608, 1.47, 10.954], [4.003, 5.148, 10.953], [-1.603, 8.826, 10.953], [-1.416, 3.291, 11.014], [4.85, 6.969, 11.014], [-0.756, 10.647, 11.014], [3.248, 1.825, 11.345], [-2.357, 5.503, 11.345], [3.908, 9.18, 11.345], [1.006, 9.496, 11.666], [0.347, 2.141, 11.666], [6.611, 5.818, 11.666], [-2.889, 10.723, 11.902], [8.322, 3.368, 11.902], [2.716, 7.045, 11.901], [5.754, 2.876, 12.011], [6.415, 10.23, 12.011], [0.149, 6.554, 12.01], [7.364, 0.771, 12.271], [8.024, 8.124, 12.269], [1.759, 4.448, 12.268], [5.161, 7.492, 12.792], [-1.102, 3.815, 12.791], [4.501, 0.137, 12.792]], "held_atoms": [0, 1, 2, 3, 4, 5, 6, 7, 8, 9, 10, 11, 12, 13, 14, 15, 16, 17, 18, 19, 20, 21, 22, 23, 24, 25, 26, 27, 28, 29, 30, 31, 32, 33, 34, 35, 36, 37, 38, 39, 40, 41, 42, 43, 44, 45, 46, 47], "kicked_atoms": [111, 130], "direction_of_the_kick": [0.087, 0.414, 0.906], "moves_of_over_0.2_Å_by_the_end_of_the_trial_at_13.0_eV": {"O 84": [0.07, 0.21, 0.06], "O 88": [-0.28, -0.01, 0.08], "O 90": [-0.03, -0.04, 0.22], "O 91": [-0.18, -0.18, 0.1], "F 93": [-0.02, -0.02, 0.48], "F 94": [-0.09, 0.07, 0.64], "F 95": [-0.06, 0.1, -0.21], "F 99": [0.06, 0.13, 0.62], "F 100": [-0.02, 0.22, 0.12], "F 101": [0.11, 0.52, 0.52], "Hf 102": [-0.14, -0.04, 0.48], "Hf 103": [-0.06, 0.09, 0.35], "Hf 105": [0.16, 0.04, -0.27], "Hf 106": [0.23, 0.19, -0.07], "O 108": [0.07, 0.05, -0.18], "O 109": [0.12, 0.01, -0.25], "Hf 111": [1.14, 5.96, 5.79], "Hf 112": [0.1, 0.02, -0.2], "F 114": [-0.23, -0.2, 0.04], "F 116": [-0.06, -0.2, -0.01], "F 118": [0.31, 7.0, 6.74], "F 119": [0.06, 0.2, -0.04], "F 120": [0.02, -0.22, 0.01], "F 121": [1.77, 6.37, 5.86], "F 122": [-0.79, -0.06, 0.07], "F 123": [-1.15, 0.28, 0.88], "F 124": [-0.77, 0.41, 0.71], "F 125": [-0.69, 0.7, 5.08], "F 126": [0.33, 1.65, 0.33], "F 127": [0.04, -0.04, -0.33], "F 128": [0.57, -0.08, -0.09], "F 129": [-0.61, -0.51, -0.14], "F 130": [1.92, 6.37, 2.75]}}, "run_times": ["r²SCAN relaxation in VASP (132 atoms): 915 s on 32 vCPUs (AMD EPYC).", "single point in VASP (r²SCAN), 12 runs (127 to 132 atoms): 212 to 2,342 s each on 32 vCPUs (AMD EPYC, Intel Xeon).", "single points of a free atom or molecule in VASP, in several spin states (r²SCAN), 9 runs (2 to 5 atoms): 116 to 466 s each on 16 vCPUs (AMD EPYC, Intel Xeon).", "a leg of a r²SCAN trajectory in VASP, 30 runs (132 atoms): 1,584 to 5,312 s each on 32 vCPUs (AMD EPYC, Intel Xeon).", "single points in VASP (r²SCAN, r²SCAN+rVV10, PBEsol, RPBE), 2 runs (130 to 132 atoms): 1,341 to 1,367 s each on 32 vCPUs (AMD EPYC).", "single points of a free atom or molecule in VASP, in several spin states (r²SCAN, r²SCAN+rVV10, PBEsol, RPBE) (2 atoms): 210 s on 16 vCPUs (AMD EPYC).", "r²SCAN single point in VASP, with Bader's charges by critic2 (132 atoms): 245 s on 32 vCPUs (AMD EPYC).", "single points in VASP (r²SCAN, HSE06), 2 runs (130 to 132 atoms): 1,082 to 4,218 s each on 32 vCPUs (AMD EPYC).", "single points of a free atom or molecule in VASP, in several spin states (r²SCAN, HSE06) (2 atoms): 175 s on 16 vCPUs (AMD EPYC)."]}